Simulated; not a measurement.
{"series": "Ions by the loss of F from CF₃₋ₙIₙ, in the gas", "what_changes": "the number of F ligands that I replaces, n", "about": "These values are gathered from the members' own records, and the series may have further members that aren't given here. A pair of members is compared in the methods that have both. The methods disagree on it if two put it in opposite orders, each by more than any stated margin, and it's otherwise too close to tell if one is within that margin. Signs are counted likewise. A percentage is null where the mean size is within the margin. Agreement between methods doesn't show that they're right.", "quantities": [{"quantity": "the threshold at 0 K of dissociative attachment, with the electron on what is lost, in eV", "methods_and_checks": ["A threshold is the least energy that an electron has to bring for the parts at rest, with no barrier or resonance calculated, and a negative one means that the step gives out energy. Single points in PySCF, in a triple-zeta basis with diffuse functions (quadruple zeta for CCSD(T)), on ωB97X-D3(BJ) structures, with a shared spin–orbit shift and, unless the value is vertical, zero-point energy. A member may never have been made. Each ion has the lowest form that any start reached. Other isomers weren't searched for, and may lie lower. Thresholds of attachment aren't checked against measurements."], "members": [{"member": "e⁻ + CF3 → CF2 + F⁻", "ωB97M-V": 0.2, "PBE0-D3(BJ)": 0.64, "r²SCAN-D4": 0.69, "B2GP-PLYP-D3(BJ)": 0.31, "CCSD(T)": 0.2}, {"member": "e⁻ + CF2I → CFI + F⁻", "ωB97M-V": 0.81, "PBE0-D3(BJ)": 1.09, "r²SCAN-D4": 1.07, "B2GP-PLYP-D3(BJ)": 0.82, "CCSD(T)": 0.71}, {"member": "e⁻ + CFI2 → CI2 + F⁻", "ωB97M-V": 1.04, "PBE0-D3(BJ)": 1.21, "r²SCAN-D4": 1.17, "B2GP-PLYP-D3(BJ)": 0.93, "CCSD(T)": 0.83}], "agreement": {"margin": 0.05, "all methods": {"on_each_member's_sign": {"agree": 3, "disagree": 0}, "on_each_pair's_order": {"agree": 3, "disagree": 0}}, "PBE0-D3(BJ) against ωB97M-V": {"on_each_member's_sign": {"agree": 3, "disagree": 0}, "on_each_pair's_order": {"agree": 3, "disagree": 0}, "mean_difference": 0.297, "mean_absolute_difference_as_percent_of_the_mean_size": 43.4, "mean_absolute_difference_in_changes_between_members_as_percent_of_their_mean_size": 32.1}, "r²SCAN-D4 against ωB97M-V": {"on_each_member's_sign": {"agree": 3, "disagree": 0}, "on_each_pair's_order": {"agree": 3, "disagree": 0}, "mean_difference": 0.293, "mean_absolute_difference_as_percent_of_the_mean_size": 42.9, "mean_absolute_difference_in_changes_between_members_as_percent_of_their_mean_size": 42.9}, "B2GP-PLYP-D3(BJ) against ωB97M-V": {"on_each_member's_sign": {"agree": 3, "disagree": 0}, "on_each_pair's_order": {"agree": 3, "disagree": 0}, "mean_difference": 0.00333, "mean_absolute_difference_as_percent_of_the_mean_size": 11.2, "mean_absolute_difference_in_changes_between_members_as_percent_of_their_mean_size": 26.2}, "CCSD(T) against ωB97M-V": {"on_each_member's_sign": {"agree": 3, "disagree": 0}, "on_each_pair's_order": {"agree": 3, "disagree": 0}, "mean_difference": -0.103, "mean_absolute_difference_as_percent_of_the_mean_size": 15.1, "mean_absolute_difference_in_changes_between_members_as_percent_of_their_mean_size": 25.0}}}, {"quantity": "the threshold at 0 K of dissociative ionisation, in eV", "methods_and_checks": ["A threshold is the least energy that an electron has to bring for the parts at rest, with no barrier or resonance calculated, and a negative one means that the step gives out energy. Single points in PySCF, in a triple-zeta basis with diffuse functions (quadruple zeta for CCSD(T)), on ωB97X-D3(BJ) structures, with a shared spin–orbit shift and, unless the value is vertical, zero-point energy. A member may never have been made. Each ion has the lowest form that any start reached. Other isomers weren't searched for, and may lie lower. The check that follows covers only the members that are marked as within it. On 16 measured thresholds of dissociative ionisation (of halomethanes, three hydrides and three carbonyls), ωB97M-V is off by a mean of 0.25 eV (2.1%), which passes the limit of 3% that was set beforehand, as do its trends."], "members": [{"member": "e⁻ + CF3 → CF2⁺ + F + 2 e⁻", "ωB97M-V": 14.93, "PBE0-D3(BJ)": 14.99, "r²SCAN-D4": 15.0, "B2GP-PLYP-D3(BJ)": 14.91, "CCSD(T)": 14.96}, {"member": "e⁻ + CF2I → CFI⁺ + F + 2 e⁻", "ωB97M-V": 13.47, "PBE0-D3(BJ)": 13.46, "r²SCAN-D4": 13.47, "B2GP-PLYP-D3(BJ)": 13.36, "CCSD(T)": 13.37}, {"member": "e⁻ + CFI2 → CI2⁺ + F + 2 e⁻", "ωB97M-V": 12.56, "PBE0-D3(BJ)": 12.44, "r²SCAN-D4": 12.42, "B2GP-PLYP-D3(BJ)": 12.28, "CCSD(T)": 12.33}], "agreement": {"margin": 0.05, "all methods": {"on_each_member's_sign": {"agree": 3, "disagree": 0}, "on_each_pair's_order": {"agree": 3, "disagree": 0}}, "PBE0-D3(BJ) against ωB97M-V": {"on_each_member's_sign": {"agree": 3, "disagree": 0}, "on_each_pair's_order": {"agree": 3, "disagree": 0}, "mean_difference": -0.0233, "mean_absolute_difference_as_percent_of_the_mean_size": 0.5, "mean_absolute_difference_in_changes_between_members_as_percent_of_their_mean_size": 7.6}, "r²SCAN-D4 against ωB97M-V": {"on_each_member's_sign": {"agree": 3, "disagree": 0}, "on_each_pair's_order": {"agree": 3, "disagree": 0}, "mean_difference": -0.0233, "mean_absolute_difference_as_percent_of_the_mean_size": 0.5, "mean_absolute_difference_in_changes_between_members_as_percent_of_their_mean_size": 8.9}, "B2GP-PLYP-D3(BJ) against ωB97M-V": {"on_each_member's_sign": {"agree": 3, "disagree": 0}, "on_each_pair's_order": {"agree": 3, "disagree": 0}, "mean_difference": -0.137, "mean_absolute_difference_as_percent_of_the_mean_size": 1.0, "mean_absolute_difference_in_changes_between_members_as_percent_of_their_mean_size": 11.0}, "CCSD(T) against ωB97M-V": {"on_each_member's_sign": {"agree": 3, "disagree": 0}, "on_each_pair's_order": {"agree": 3, "disagree": 0}, "mean_difference": -0.1, "mean_absolute_difference_as_percent_of_the_mean_size": 0.9, "mean_absolute_difference_in_changes_between_members_as_percent_of_their_mean_size": 11.0}}}, {"quantity": "the threshold at 0 K of dissociative attachment, with the electron on what remains, in eV", "methods_and_checks": ["A threshold is the least energy that an electron has to bring for the parts at rest, with no barrier or resonance calculated, and a negative one means that the step gives out energy. Single points in PySCF, in a triple-zeta basis with diffuse functions (quadruple zeta for CCSD(T)), on ωB97X-D3(BJ) structures, with a shared spin–orbit shift and, unless the value is vertical, zero-point energy. A member may never have been made. Each ion has the lowest form that any start reached. Other isomers weren't searched for, and may lie lower. Thresholds of attachment aren't checked against measurements."], "members": [{"member": "e⁻ + CF3 → CF2⁻ + F", "ωB97M-V": 3.38, "PBE0-D3(BJ)": 3.54, "r²SCAN-D4": 3.54, "B2GP-PLYP-D3(BJ)": 3.42, "CCSD(T)": 3.41}, {"member": "e⁻ + CF2I → CFI⁻ + F", "ωB97M-V": 2.56, "PBE0-D3(BJ)": 2.62, "r²SCAN-D4": 2.6, "B2GP-PLYP-D3(BJ)": 2.54, "CCSD(T)": 2.51}, {"member": "e⁻ + CFI2 → CI2⁻ + F", "ωB97M-V": 2.17, "PBE0-D3(BJ)": 2.12, "r²SCAN-D4": 2.1, "B2GP-PLYP-D3(BJ)": 2.08, "CCSD(T)": 1.99}], "agreement": {"margin": 0.05, "all methods": {"on_each_member's_sign": {"agree": 3, "disagree": 0}, "on_each_pair's_order": {"agree": 3, "disagree": 0}}, "PBE0-D3(BJ) against ωB97M-V": {"on_each_member's_sign": {"agree": 3, "disagree": 0}, "on_each_pair's_order": {"agree": 3, "disagree": 0}, "mean_difference": 0.0567, "mean_absolute_difference_as_percent_of_the_mean_size": 3.3, "mean_absolute_difference_in_changes_between_members_as_percent_of_their_mean_size": 17.4}, "r²SCAN-D4 against ωB97M-V": {"on_each_member's_sign": {"agree": 3, "disagree": 0}, "on_each_pair's_order": {"agree": 3, "disagree": 0}, "mean_difference": 0.0433, "mean_absolute_difference_as_percent_of_the_mean_size": 3.3, "mean_absolute_difference_in_changes_between_members_as_percent_of_their_mean_size": 19.0}, "B2GP-PLYP-D3(BJ) against ωB97M-V": {"on_each_member's_sign": {"agree": 3, "disagree": 0}, "on_each_pair's_order": {"agree": 3, "disagree": 0}, "mean_difference": -0.0233, "mean_absolute_difference_as_percent_of_the_mean_size": 1.8, "mean_absolute_difference_in_changes_between_members_as_percent_of_their_mean_size": 10.7}, "CCSD(T) against ωB97M-V": {"on_each_member's_sign": {"agree": 3, "disagree": 0}, "on_each_pair's_order": {"agree": 3, "disagree": 0}, "mean_difference": -0.0667, "mean_absolute_difference_as_percent_of_the_mean_size": 3.2, "mean_absolute_difference_in_changes_between_members_as_percent_of_their_mean_size": 17.4}}}]}